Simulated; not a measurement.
{"formula": "C26H32N2", "space_group": "P-1", "property": "electric field gradients and quadrupole couplings", "method": {"name": "r²SCAN+rVV10", "program": "dft", "known_error": "In our tests on 74 crystals, 83 quadrupole couplings of various elements lay typically 10% from the measured ones, and within 25% four times in five, though small ones can be far off."}, "notes": ["The gradients are for atoms at rest. Vzz is the tensor's principal value of largest size. A coupling is the size of eQVzz/h, for the isotope's tabulated quadrupole moment Q (Stone, IAEA, INDC(NDS)-0833, 2021). A site's number counts its element's sites in the structure's order.", "Our tests had no ²H, and no ¹⁴N in a molecule. Where water or a CH₃, NH₃ or NH₄ group turns, a measured coupling is an average, and can be far smaller."], "caution": "The crystal's structure or ground state is in some doubt; see the notes after the results.", "structure": {"cell": {"a": 7.413, "b": 7.858, "c": 8.997, "alpha": 102.52, "beta": 103.04, "gamma": 97.11}, "sites": [["C", "2i", 0.014, 0.2669, 0.2022], ["C", "2i", 0.0141, 0.4653, 0.2501], ["C", "2i", 0.1638, 0.5839, 0.2077], ["C", "2i", 0.198, 0.1316, 0.6697], ["C", "2i", 0.2048, 0.2128, 0.253], ["C", "2i", 0.2448, 0.175, 0.831], ["C", "2i", 0.2805, 0.0018, 0.5864], ["C", "2i", 0.3639, 0.5817, 0.2993], ["C", "2i", 0.3749, 0.0911, 0.9183], ["C", "2i", 0.4078, 0.9195, 0.6661], ["C", "2i", 0.4162, 0.1304, 0.0839], ["C", "2i", 0.4565, 0.4377, 0.221], ["C", "2i", 0.4593, 0.9594, 0.8337], ["H", "2i", 0.0374, 0.7831, 0.9263], ["H", "2i", 0.0353, 0.5069, 0.3786], ["H", "2i", 0.0853, 0.8013, 0.7471], ["H", "2i", 0.1263, 0.5116, 0.8018], ["H", "2i", 0.0979, 0.1964, 0.6049], ["H", "2i", 0.1375, 0.72, 0.2337], ["H", "2i", 0.152, 0.5455, 0.0807], ["H", "2i", 0.183, 0.0683, 0.2306], ["H", "2i", 0.1824, 0.2725, 0.8975], ["H", "2i", 0.2435, 0.9682, 0.4587], ["H", "2i", 0.2639, 0.2659, 0.3812], ["H", "2i", 0.3611, 0.5682, 0.4175], ["H", "2i", 0.4095, 0.5651, 0.6957], ["H", "2i", 0.4557, 0.708, 0.3162], ["H", "2i", 0.4701, 0.8212, 0.6012], ["H", "2i", 0.4952, 0.4732, 0.1194], ["N", "2i", 0.3344, 0.2642, 0.1633]], "relaxed_in": "r²SCAN+rVV10", "starting_structure": "a measured one from the Crystallography Open Database"}, "values": {"sites": {"C1": {"Vzz_1e21_V_per_m2": -0.54, "asymmetry": 0.5}, "C2": {"Vzz_1e21_V_per_m2": -0.39, "asymmetry": 0.53}, "C3": {"Vzz_1e21_V_per_m2": -0.41, "asymmetry": 0.76}, "C4": {"Vzz_1e21_V_per_m2": 2.84, "asymmetry": 0.26}, "C5": {"Vzz_1e21_V_per_m2": 2.42, "asymmetry": 0.18}, "C6": {"Vzz_1e21_V_per_m2": 3.04, "asymmetry": 0.26}, "C7": {"Vzz_1e21_V_per_m2": 2.92, "asymmetry": 0.23}, "C8": {"Vzz_1e21_V_per_m2": -0.64, "asymmetry": 0.53}, "C9": {"Vzz_1e21_V_per_m2": 2.75, "asymmetry": 0.16}, "C10": {"Vzz_1e21_V_per_m2": 2.87, "asymmetry": 0.28}, "C11": {"Vzz_1e21_V_per_m2": -2.24, "asymmetry": 0.35}, "C12": {"Vzz_1e21_V_per_m2": 2.35, "asymmetry": 0.08}, "C13": {"Vzz_1e21_V_per_m2": 2.64, "asymmetry": 0.17}, "H1": {"Vzz_1e21_V_per_m2": 2.73, "asymmetry": 0.03, "isotope": "2H", "quadrupole_coupling_size_MHz": 0.188, "highest_NQR_line_MHz": 0.143}, "H2": {"Vzz_1e21_V_per_m2": 2.69, "asymmetry": 0.02, "isotope": "2H", "quadrupole_coupling_size_MHz": 0.186, "highest_NQR_line_MHz": 0.14}, "H3": {"Vzz_1e21_V_per_m2": 2.73, "asymmetry": 0.02, "isotope": "2H", "quadrupole_coupling_size_MHz": 0.189, "highest_NQR_line_MHz": 0.143}, "H4": {"Vzz_1e21_V_per_m2": 2.74, "asymmetry": 0.02, "isotope": "2H", "quadrupole_coupling_size_MHz": 0.19, "highest_NQR_line_MHz": 0.143}, "H5": {"Vzz_1e21_V_per_m2": 2.88, "asymmetry": 0.06, "isotope": "2H", "quadrupole_coupling_size_MHz": 0.199, "highest_NQR_line_MHz": 0.152}, "H6": {"Vzz_1e21_V_per_m2": 2.76, "asymmetry": 0.03, "isotope": "2H", "quadrupole_coupling_size_MHz": 0.19, "highest_NQR_line_MHz": 0.144}, "H7": {"Vzz_1e21_V_per_m2": 2.74, "asymmetry": 0.03, "isotope": "2H", "quadrupole_coupling_size_MHz": 0.19, "highest_NQR_line_MHz": 0.143}, "H8": {"Vzz_1e21_V_per_m2": 2.71, "asymmetry": 0.06, "isotope": "2H", "quadrupole_coupling_size_MHz": 0.187, "highest_NQR_line_MHz": 0.143}, "H9": {"Vzz_1e21_V_per_m2": 2.88, "asymmetry": 0.03, "isotope": "2H", "quadrupole_coupling_size_MHz": 0.199, "highest_NQR_line_MHz": 0.151}, "H10": {"Vzz_1e21_V_per_m2": 2.91, "asymmetry": 0.06, "isotope": "2H", "quadrupole_coupling_size_MHz": 0.201, "highest_NQR_line_MHz": 0.154}, "H11": {"Vzz_1e21_V_per_m2": 2.6, "asymmetry": 0.05, "isotope": "2H", "quadrupole_coupling_size_MHz": 0.18, "highest_NQR_line_MHz": 0.137}, "H12": {"Vzz_1e21_V_per_m2": 2.72, "asymmetry": 0.02, "isotope": "2H", "quadrupole_coupling_size_MHz": 0.188, "highest_NQR_line_MHz": 0.142}, "H13": {"Vzz_1e21_V_per_m2": 2.54, "asymmetry": 0.05, "isotope": "2H", "quadrupole_coupling_size_MHz": 0.176, "highest_NQR_line_MHz": 0.134}, "H14": {"Vzz_1e21_V_per_m2": 2.73, "asymmetry": 0.02, "isotope": "2H", "quadrupole_coupling_size_MHz": 0.189, "highest_NQR_line_MHz": 0.143}, "H15": {"Vzz_1e21_V_per_m2": 2.94, "asymmetry": 0.06, "isotope": "2H", "quadrupole_coupling_size_MHz": 0.203, "highest_NQR_line_MHz": 0.155}, "H16": {"Vzz_1e21_V_per_m2": 2.66, "asymmetry": 0.05, "isotope": "2H", "quadrupole_coupling_size_MHz": 0.184, "highest_NQR_line_MHz": 0.14}, "N": {"Vzz_1e21_V_per_m2": -13.9, "asymmetry": 0.02, "Vzz_axis": "at 80° to its shortest bond (to C)", "isotope": "14N", "quadrupole_coupling_size_MHz": 6.88, "highest_NQR_line_MHz": 5.2}}}, "ground_state": {"method": "r²SCAN+rVV10", "program": "dft", "energy_above_hull_meV_per_atom": 129, "magnetic_order": "none"}, "notes_on_the_results": {"notes": ["By Löwdin's projections, N's p orbital along the axis of Vzz holds 1.75 electrons, and the two across it 1.13 each on average. These counts move charge from anions to cations, so they compare only between sites with like neighbours, and to about 0.03 electron. In our tests such counts followed large changes of a gradient, but not always those of about 10%.", "The remaining notes are on the crystal's structure and ground state.", "In our tests on crystals of molecules, so narrow a gap in r²SCAN+rVV10 was typically 25 to 40% narrower than HSE06's, which may itself be too narrow."]}, "run_times": {"this_property": ["r²SCAN+rVV10 single point with electric field gradients (60 atoms, 96 k-points): 21 s on 16 vCPUs (AMD EPYC).", "r²SCAN+rVV10 single point (60 atoms, 96 k-points): 31 s on 16 vCPUs (AMD EPYC).", "Together these used 14 vCPU-minutes."]}}